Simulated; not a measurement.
{"formula": "MgTiAgAu", "space_group": "F-43m", "property": "orbital make-up of the electronic states", "method": {"name": "r²SCAN, with Löwdin's projections of the states", "program": "our DFT code", "known_error": "In our tests on 61 crystals, our DFT code and VASP agreed within 0.05 eV on a centre and 1 point on a share nine times in ten, but another choice of orbitals often changes a share by 10 to 60% of itself, and typically moves a centre by 0.1 eV, or by 0.3 for an early metal's d and 0.7 for a metal's p."}, "notes": ["Our DFT code projects the states on free atoms' orbitals, made orthogonal by Löwdin's method, and our own script averages over energy, so counts and shares are approximate.", "A shell's centre is the mean energy of the middle 80% of its filled states, over all its element's atoms, and its marks are the means around their 10% and 90% points. Its count includes its share of the bonds, so a formally empty shell has one too.", "Energies are from the Fermi level, and states are counted down to −12 eV, or −17 for Ti 3d. A shell may have gaps between its marks, so its centre is a mean and needn't be a level. Weight in a distant band can pull a mark far out, and the centre too.", "Densities of states are of both spins, and are converged to about 5%, except beside narrow peaks and in dips. Those at the Fermi level are averaged over about 0.1 eV, so beside a steep edge they take in its tail.", "The rest of the states lies in shells that aren't named, such as most elements' outer s, or in no orbital, as between the atoms. Most metals' empty p shells aren't projected on, so their neighbours' counts and shares take in part of that weight.", "These states are calculated without spin–orbit coupling, which would split Au 5d."], "caution": "The crystal's structure or ground state is in some doubt; see the notes after the results.", "values": {"filled_shells": {"Ti 3d": {"electrons_per_atom": 3.1, "centre_eV": -1.56, "lower_mark_eV": -5.5, "upper_mark_eV": -0.1}, "Ag 4d": {"electrons_per_atom": 9.8, "centre_eV": -5.37, "lower_mark_eV": -6.2, "upper_mark_eV": -4.3}, "Au 5d": {"electrons_per_atom": 9.6, "centre_eV": -5.2, "lower_mark_eV": -6.1, "upper_mark_eV": -4.2}}, "states_at_the_fermi_level_per_eV_per_atom": 0.56, "mean_states_per_eV_per_atom_in_ranges_from_the_fermi_level": {"−1.5 to 0 eV": 0.59, "−0.3 to 0 eV": 0.76, "0 to 0.3 eV": 0.37, "0 to 1.5 eV": 0.96}, "shares_at_the_fermi_level_percent": {"Ti 3d": 71, "Au 5d": 4, "Ag 4d": 3, "the rest": 21}, "states_at_the_fermi_level_per_eV_per_atom_of_its_element": {"Ti 3d": 1.6, "Ag 4d": 0.079, "Au 5d": 0.092}}, "structure": {"cell": {"a": 6.497}, "sites": [["Mg", "4a", 0, 0, 0], ["Ti", "4b", 0.5, 0.5, 0.5], ["Ag", "4c", 0.25, 0.25, 0.25], ["Au", "4d", 0.75, 0.75, 0.75]], "relaxed_in": "r²SCAN", "starting_structure": "a calculated one from the Open Quantum Materials Database"}, "ground_state": {"method": "r²SCAN", "program": "our DFT code", "energy_above_hull_meV_per_atom": 91, "magnetic_order": "antiferromagnetic", "kind_of_order_is_decided_in_this_method": false}, "notes_on_the_results": {"notes": ["Within 1.5 eV of the Fermi level the density of states, per eV and atom and averaged over about 0.1 eV, is highest (1.82) at +0.95 eV. It stays above half of that from +0.68 to +1.38 eV. Within 1.5 eV of the Fermi level it is lowest (0.32) at the lower end of that range.", "The remaining notes are on the crystal's structure and ground state.", "The magnetic order is undecided, since the lowest states are too close to rank with confidence. Only some starts reach its moments, and DFT often gives such a metal moments that the real one lacks, so this one's may not be real."]}, "run_times": {"this_property": ["Our DFT code, r²SCAN single point with density of states, 2 runs (8 atoms, 1,960-point k-mesh for the density of states, spin-polarised): 23 s (384 k-points) and 88 s (1,296 k-points) on 16 vCPUs."]}}